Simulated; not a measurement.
{"formula": "SrSnTeO6", "space_group": "P312", "property": "point defect", "of": {"defect": "N on O's site"}, "method": {"name": "r²SCAN supercell at one k-point, searched from several starting structures in PBEsol, corrected for its size, and set against HSE06's band edges", "program": "VASP 6.6.1, with our DFT code for the band edges and the permittivity, and pydefect 0.10.1 for the correction", "known_error": "Twenty-four acceptors' levels were 0.26 eV from measured ones on average, and mostly too deep; formation energies were 0.5 eV off for Schottky and Frenkel pairs, nearly all in halides, and a like calculation of neutral oxygen vacancies was 0.8 eV off."}, "notes": ["Charges from +1 to −1 were calculated, in a supercell of 72 atoms whose images lie 10.6 Å apart. There, at one mean-value k-point, away from Γ, VASP relaxed ten defect structures with PBEsol, and then, with r²SCAN, the best at each charge that the defect held. A relaxation stops, often at its first step in the second functional, once it is predicted to gain under 4 meV more in the first or 8 meV in the second, and that gain is counted. One that runs out of steps may have up to 50 meV left. The size correction (after Kumagai and Oba) uses a static permittivity of 7.1 to 9.5 by axis.", "N₂ and O₂ are taken as no richer than at 1000 K and 1 bar, and all else is at 0 K.", "Each charge's spin was chosen at a k-point that splits degenerate levels, and in PBEsol unless another came close there, so a higher one may be the true one. Only the nearest neighbours are listed, so longer bonds may be left out. HSE06 often makes so wide a gap too narrow, by a few tenths of an eV or, in the widest, by over 2 eV, so levels may lie further from one edge or both than is given, and one just inside the true gap may be missed. The edges' error also passes into the formation energies of charged states, and of those with a shallow or localised carrier.", "The remaining notes are on the crystal's structure and ground state.", "The gap in r²SCAN is typically 20 to 30% too narrow, by our tests."], "values": {"host_band_gap_eV": 4.59, "stable_charges": [1, 0, -1], "transition_levels": [{"charges": "+1/0", "above_valence_band_eV": 1.22, "below_conduction_band_eV": 3.38}, {"charges": "0/-1", "above_valence_band_eV": 3.03, "below_conduction_band_eV": 1.56}], "formation_energy_with_fermi_level_at_valence_band_top_eV": {"+1": 2.98, "0": 4.2, "-1": 7.23}, "formation_energy_with_fermi_level_in_mid_gap_eV": 4.2, "growth_for_these_energies": {"favours_the_defect": "most", "chemical_potentials_from_elements_at_0_K_eV": {"N": -1.03, "O": -1.49}, "in_equilibrium_with": ["N₂ gas at 1000 K and 1 bar", "solid SnO₂ from the Materials Project", "solid SrSnO₃ from the Materials Project", "solid Sr₃Te₄O₁₁ from the Materials Project"]}, "unpaired_electrons": {"+1": 2, "0": 1, "-1": 0}, "capture_of_a_carrier": {"charge_before": -1, "captures": "hole", "zero_phonon_line_eV": 3.03, "relaxation_energy_eV": 1.17, "mean_phonon_energy_meV": 55, "huang_rhys_factor": 21.1, "classical_barrier_to_nonradiative_capture_eV": 0.75, "emission_peak_if_radiative_eV": 1.87, "emission_width_at_300_K_eV": 0.67}}, "structure": {"cell": {"a": 5.319, "c": 5.368}, "sites": [["Sr", "1a", 0, 0, 0], ["Sn", "1d", "1/3", "2/3", 0.5], ["Te", "1f", "2/3", "1/3", 0.5], ["O", "6l", 0.3847, 0.0186, 0.705]], "relaxed_in": "r²SCAN", "starting_structure": "a calculated one, made by putting other elements into a structure from the Materials Project or the Crystallography Open Database and relaxing it with the learned potential PET-OMat"}, "ground_state": {"method": "r²SCAN", "program": "our DFT code", "energy_above_hull_meV_per_atom": 0, "magnetic_order": "none"}, "notes_on_the_results": {"notes": ["Aligned by the mean electrostatic potential, HSE06's valence-band top lies 0.84 eV below r²SCAN's, and its conduction-band bottom 0.29 eV above r²SCAN's, whose gap is 3.46 eV with the supercell's settings. These values leave out spin–orbit coupling, which hardly changes the ground state's gap. Unless it is said below, a deep level stays put while those edges move, so its depth changes by that edge's shift.", "At a charge of −1, it has 1 Te at 1.92 Å, 1 Sn at 2.04 Å and 1 Sr at 2.49 Å, where O had 1 Te at 1.94 Å, 1 Sn at 2.07 Å and 1 Sr at 2.55 Å. At a charge of 0, with one unpaired electron and 82% of the atoms' spin on one N, it has 1 Te at 2.01 Å, 1 Sn at 2.12 Å and 1 Sr at 2.59 Å, where O had 1 Te at 1.94 Å, 1 Sn at 2.07 Å and 1 Sr at 2.55 Å. At a charge of +1, with two unpaired electrons and 72% of the atoms' spin on one N, it has 1 Te at 2.06 Å, 1 Sn at 2.23 Å, 1 O at 2.48 Å and 1 Sr at 2.76 Å, where O had 1 Te at 1.94 Å, 1 Sn at 2.07 Å, 1 Sr at 2.55 Å and 1 O at 2.57 Å.", "At a charge of −1 the defect can capture a hole from the valence-band top, which frees 3.03 eV. The atoms then move, by 3.0 amu^½ Å in mass-weighted distance, and give 1.17 eV to phonons, so the emission peaks at 1.87 eV. Of that relaxation, 0.39 eV is the correction for the cell's size, mostly for the ions' polarisation beyond it. The motion and its forces are only those within the cell. By the forces that set off that motion, the phonons' mean energy is 55 meV, and so the Huang–Rhys factor is 21. That makes the band 0.60 eV wide at half its height in the cold, and 0.67 eV at 300 K. The two states' parabolas cross 0.75 eV up, which is the classical barrier to capture without light. Any error in HSE06's gap passes into these energies. Stiff modes rule the phonons' mean energy, so the Huang–Rhys factor is a lower bound. The hole is taken from its band's edge, though by this method it first traps itself in this crystal, by 0.77 eV, which would lower the zero-phonon line by as much. In our tests in GaN, this method's emission peaks were 0.15 to 0.9 eV too low."]}, "run_times": {"this_property": ["Our DFT code, r²SCAN single point (9 atoms, 81 k-points): 8 s on 4 vCPUs (AMD EPYC).", "Our DFT code, HSE06 single point with band energies (9 atoms, 4×4×4 k-mesh, bands at 1 k-point): 14 s on 16 vCPUs (Intel Xeon).", "Our DFT code, r²SCAN single point with band energies (9 atoms, 6×6×6 k-mesh, bands at 4 k-points): 16 s on 4 vCPUs (Intel Xeon Platinum 8259CL).", "Our DFT code, r²SCAN DFPT Γ-point phonons, permittivity and Born charges with their ground state (9 atoms, 81 k-points, further k-points of its own for the field's response): 53 s on 4 vCPUs (Intel Xeon 6975P-C).", "pydefect, finite-size charge corrections, 10 runs: 2 to 3 s each on 4 vCPUs (AMD EPYC), summing to 28 s.", "Its runs, timed or not, include those on the perfect crystal, and any on an element, but not those behind its hull of competing phases."]}}